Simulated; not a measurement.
{"formula": "Pd3Pt3Sn2", "space_group": "Pmmm", "property": "optical response and colour of a metal", "method": {"name": "r²SCAN", "program": "dft", "known_error": "In our tests on 21 metals, its reflectance near 633 nm missed the measured one by 4 percentage points in the median, but by 19 to 28 in copper, TiN and AuAl₂, and in an earlier test by 38 in VN."}, "notes": ["The spectrum is that of independent particles, without local fields or spin–orbit coupling. The free electrons' damping isn't calculated, but taken as 0.1 eV. The transitions between bands are smeared by 0.1 eV, and their lifetimes, which would smooth peaks and dips, are left out.", "A reflectance is a flat surface's at normal incidence, and the colour is that of its mirror reflection in daylight. They and ε are means over polarisations. The film is free-standing and has that mean ε, and the sunlight is AM1.5G. The sphere is far smaller than the wavelength, and a value for a range is a mean over photon energy.", "The lowest plasmon is taken as the first energy at which ε₁ rises through zero with an ε₂ under 2, or under 5 if that zero is sharp. The strongest peak of energy loss can lie far higher. Over 8 eV ε₁ often grazes zero, so the plasmon can be many eV wide, and another zero could have counted. Its energy hasn't been tested against measurement."], "values": {"unscreened_plasma_energy_of_free_electrons_eV": 2.12, "least_unscreened_plasma_energy_over_polarisations_eV": 1.92, "polarisation_of_plasmon_and_onset": "along b", "lowest_plasmon_eV": 21.7, "interband_onset_eV": null, "reflectance_percent": {"450 nm": 62, "550 nm": 64, "633 nm": 66, "650 nm": 66}, "permittivity_at_633_nm": {"ε1": -3.5, "ε2": 39}, "interband_ε2": {"0.5 eV": 21, "0.75 eV": 27, "1 eV": 32, "1.25 eV": 40, "1.5 eV": 52, "2 eV": 38, "3 eV": 15, "5 eV": 6.7}, "plasmonic_quality_−ε1/ε2_at_633_nm": 0.09, "colour_CIELAB": {"L*": 84, "a*": 1, "b*": 2, "C*": 2}, "sunlight_absorbed_by_an_opaque_piece_percent": 38, "daylight_through_a_10_nm_film_percent": 13, "width_of_hyperbolic_range_eV": 0.0, "absorption_of_a_small_sphere_in_water_um2_per_um3": {"400 to 700 nm": 11, "700 to 1350 nm": 2.2}, "mean_interband_ε2_from_800_to_2500_nm": 35}, "structure": {"cell": {"a": 4.006, "b": 4.027, "c": 8.004}, "sites": [["Pd", "1a", 0, 0, 0], ["Pd", "2s", 0.5, 0, 0.2498], ["Pt", "1c", 0, 0, 0.5], ["Pt", "1f", 0.5, 0.5, 0], ["Pt", "1h", 0.5, 0.5, 0.5], ["Sn", "2r", 0, 0.5, 0.2483]], "relaxed_in": "r²SCAN", "starting_structure": "a calculated one from the Materials Project"}, "ground_state": {"method": "r²SCAN", "program": "dft", "energy_above_hull_meV_per_atom": 0, "magnetic_order": "none"}, "notes_on_the_results": {"notes": ["The DFT code found the electrons' ground state again for the spectrum, with its own PAW datasets, at the structure that an earlier build had relaxed. The spectrum's ε₁ includes, at each photon energy, the part from the empty bands above those that are summed, and from the atoms' cores where their datasets allow that.", "The free electrons' plasma energy is 2.12 eV (2.1 along a, 2.3 along b and 1.9 along c). The plasmon is given for light polarised along b, where the crystal conducts best. That polarisation's ε₁ first rises through zero at 0.32 eV, but with an ε₂ of 33 that is too damped to count as a plasmon. The lowest zero that is sharp, or has little loss, is the plasmon at 21.70 eV.", "Up to 8 eV, the mean ε₂ of the transitions between bands has a local peak of 51 at 1.5 eV. For light polarised along b, the ε₂ of the transitions between bands is already over 1 at 0.3 eV, the lowest energy that is looked at, so no onset is given. A clear window, in which it stays under 1 just above the plasmon, is looked for only where the plasmon lies under 5 eV.", "At 633 nm, by axis, ε is −2.9 + 39i along a, 1.9 + 41i along b and −9.4 + 39i along c. Depending on the polarisation, it reflects 65% along a, 64% along b and 68% along c, a contrast of 4 points.", "The absorption of a small sphere of it in water has no strong, clear peak between 0.5 and 5 eV, but rises to 63 μm² per μm³ by 5 eV. The sphere's plasmon needs ε₁ near −3.5 and a small ε₂.", "From 4.55 eV to 5.20 eV, ε₁ is negative for one polarisation and positive for another, and that is the widest of several such stretches. But to count as hyperbolic it has to be larger in size than ε₂ in both, and no such range is 0.05 eV wide. Within that stretch it comes nearest at 5.02 eV, where ε is 0.28 + 7.0i along a, −0.65 + 6.2i along b and 0.68 + 6.7i along c."]}, "run_times": {"this_property": ["r²SCAN single point with independent-particle optics (8 atoms, 448 k-points, 72 empty bands, k·p interpolation between 224 of the k-points): 24 s on 16 vCPUs (Intel Xeon)."]}}